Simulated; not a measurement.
{"formula": "Ti4CrIr3", "space_group": "P4/mmm", "property": "Mössbauer parameters", "of": {"nucleus": "193Ir"}, "method": {"name": "r²SCAN", "program": "dft", "known_error": "These runs use the DFT code's usual PAW data, as the ground state did."}, "notes": ["The hyperfine field rests on the calculated magnetic order, leaves out its orbital and dipolar parts, which can be as large, and isn't given as a value. It has hardly been tested at this nucleus, and may be several times off.", "Spin–orbit coupling is left out, which can move the gradients at and beside Ir. In our tests it moved some heavy elements' by next to nothing, and Bi's in Bi₂Se₃ by over half.", "The gradients are those of the magnetic state, whose order, uneven filling of the orbitals or slight distortion can give a site a gradient or an asymmetry that the structure's symmetry forbids.", "The remaining notes are on the crystal's structure and ground state.", "r²SCAN puts the magnetic metals Cr, Fe and Co too low in energy beside many of their compounds, so one that has been made can seem unstable, most of all where that element is among its competing phases.", "r²SCAN can give a metal moments that are too large, or that the real one lacks, and can choose the wrong order."], "caution": "The crystal's structure or ground state is in some doubt; see the notes after the results.", "structure": {"cell": {"a": 3.094, "c": 12.198}, "sites": [["Ti", "2g", 0, 0, 0.1168], ["Ti", "2g", 0, 0, 0.3728], ["Cr", "1c", 0.5, 0.5, 0], ["Ir", "1d", 0.5, 0.5, 0.5], ["Ir", "2h", 0.5, 0.5, 0.2507]], "relaxed_in": "r²SCAN", "starting_structure": "a calculated one from the Alexandria database"}, "values": {"sites": {"Ir1": {"isomer_shift_mm_per_s": 1.33, "quadrupole_splitting_mm_per_s": -1.26, "Vzz_1e21_V_per_m2": -8.2, "asymmetry": 0, "Vzz_axis": "along c", "contact_hyperfine_field_T": null}, "Ir2": {"isomer_shift_mm_per_s": 1.38, "quadrupole_splitting_mm_per_s": -1.87, "Vzz_1e21_V_per_m2": -12.1, "asymmetry": 0, "Vzz_axis": "along c", "contact_hyperfine_field_T": null}}, "mean_isomer_shift_mm_per_s": 1.36}, "ground_state": {"method": "r²SCAN", "program": "dft", "energy_above_hull_meV_per_atom": 76, "magnetic_order": "ferrimagnetic", "kind_of_order_is_decided_in_this_method": false}, "notes_on_the_results": {"notes": ["The parameters are for atoms at rest. Velocities are for the γ ray of 73 keV. The splitting has the sign of eQVzz, for the ground level's tabulated quadrupole moment Q of +751 mb (Stone, IAEA, INDC(NDS)-0833, 2021). A site's number counts its element's sites in the structure's order.", "At Ir1 the calculation gives a contact hyperfine field of −15.0 T, counted as positive along the crystal's net spin moment.", "At Ir2 the calculation gives a contact hyperfine field of −9.0 T, counted as positive along the crystal's net spin moment.", "By Löwdin's projections in the DFT code, Ir1's d orbitals hold 8.01 electrons, and dxy + dx²−y² − (dxz + dyz)/2 − dz² is +0.05, with z along the axis of Vzz; Ir2's d orbitals hold 8.01 electrons, and dxy + dx²−y² − (dxz + dyz)/2 − dz² is +0.03, with z along the axis of Vzz. These counts move charge from anions to cations, so they compare only between sites with like neighbours, and to about 0.03 electron. A positive imbalance makes Vzz more positive, but uneven p orbitals, which aren't counted, often outweigh it.", "The isomer shift is against Ir metal, from the density at the nucleus by a straight line that is fitted to the measured shifts of 7 sites. So few sites make the known error itself unsure, and five of them are complex ions, which we calculated in salts of our own choice.", "The remaining notes are on the crystal's structure and ground state.", "The magnetic order is undecided, since the lowest states are too close to rank with confidence."]}, "run_times": {"this_property": ["r²SCAN single point with electric field gradients (8 atoms, 3,380 k-points, spin-polarised): 48 s on 16 vCPUs (Intel Xeon).", "r²SCAN single point with electric field gradients on a coarser k-mesh as a check (8 atoms, 1,734 k-points, spin-polarised): 4.4 min on 4 vCPUs (Intel Xeon).", "r²SCAN single point (8 atoms, 726 k-points, spin-polarised): 87 s on 4 vCPUs (AMD EPYC).", "Together these used 36 vCPU-minutes."]}}